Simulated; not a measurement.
{"formula": "HfZr2Si2", "space_group": "P4/mbm", "property": "surface energy and work function", "of": {"face": "(1 0 0)", "terminations": ["Hf, with Si at 0.87 Å beneath it as cut", "Si, with Zr at 0.35 Å beneath it as cut"]}, "method": {"name": "r²SCAN on a slab", "program": "dft", "known_error": "In our r²SCAN tests, work functions were 0.2 eV too low on average and up to 0.7 (37 faces of 16 crystals), and five elements' mean surface energies within 21% of measurement; compounds' are untested."}, "notes": ["The surface stress is rough: in our test on one face of a metal, it went from 0.8 to 1.9 N/m with the mesh and the thickness.", "The slab's two sides differ, so its energy and stress are their means, and any pair of numbers is in the order of the terminations.", "The slab is bare and stoichiometric. A learned potential (PET-OMat) chose its cut and starting positions, from which r²SCAN relaxed it, with its middle held. A reconstruction may have been missed, and no other thickness was tried.", "The values leave out spin–orbit coupling."], "structure": {"cell": {"a": 7.056, "c": 3.712}, "sites": [["Hf", "2a", 0, 0, 0], ["Zr", "4h", 0.1731, 0.6731, 0.5], ["Si", "4g", 0.3767, 0.8767, 0]], "relaxed_in": "r²SCAN", "starting_structure": "a calculated one from the Open Quantum Materials Database", "slab": {"atoms": 20, "thickness_A": 14.1, "surface_cell": {"a": 3.71, "b": 7.06, "gamma": 90.0}}}, "values": {"mean_surface_energy_J_per_m2": 2.2, "work_function_eV": [3.38, 3.97], "mean_tensile_surface_stress_averaged_over_directions_N_per_m": 1.7, "outer_atoms_move_out_from_slab_middle_A": [{"Hf": -0.14}, {"Si": -0.09}]}, "ground_state": {"method": "r²SCAN", "program": "dft", "energy_above_hull_meV_per_atom": 0, "magnetic_order": "none"}, "notes_on_the_results": {"notes": ["The cut breaks 15.3 Hf–Zr (3.20 Å), 15.3 Zr–Si (2.82 Å), 11.5 Zr–Zr (3.45 to 3.69 Å), 7.6 Hf–Si (2.80 Å) and 3.8 Si–Si (2.46 Å) bonds per nm², for the two new faces together.", "Another cut of this face gives 2.21 J/m²."]}, "run_times": {"this_property": ["The learned potential PET-OMat, first guess at the structure, which DFT may not use (10 atoms): 18 s on 4 vCPUs (AMD EPYC).", "The learned potential PET-OMat, screening and relaxations of candidate slabs, 4 runs (at most 112 atoms): from 42 s (1 face) to 1.9 min (11 faces) on 16 vCPUs (AMD EPYC), summing to 4.9 min.", "r²SCAN relaxation in a fixed cell, 6 runs (cell with vacuum): from 48 s (30 atoms, 40 k-points, 5 steps) to 94 s (60 atoms, 20 k-points, 5 steps) on 16 vCPUs (Intel Xeon), summing to 6.8 min.", "r²SCAN single point, 11 runs: from 22 s (10 atoms, 1,200 k-points) to 1.8 min (60 atoms, 48 k-points, cell with vacuum) on 16 vCPUs (Intel Xeon), summing to 11 min.", "Together these used 6.1 vCPU-hours.", "These runs were for 6 cuts of its faces together."]}}